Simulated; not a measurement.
{"formula": "Ca2GeO4", "space_group": "Fddd", "property": "effective masses", "method": {"name": "r²SCAN without spin–orbit coupling or phonons, as the bare bands' conductivity masses, averaged over each edge's carriers at 300 K", "program": "The DFT code and BoltzTraP2 26.3.1", "known_error": "In our tests against HSE06 with spin–orbit coupling, r²SCAN's mean masses were 8% off for the electrons of 12 semiconductors and 13% off for the holes of nine, which were mostly too light."}, "notes": ["A carrier's mass is the harmonic mean over directions.", "The distance to the next band is the least at one k-point, among the states within 0.1 eV of the edge.", "Coordinates of k are in the reciprocal axes of the conventional cell.", "The remaining notes are on the crystal's structure and ground state.", "The gap in r²SCAN is typically 20 to 30% too narrow, by our tests."], "structure": {"origin_choice": 2, "cell": {"a": 6.308, "b": 10.105, "c": 12.242}, "sites": [["Ca", "16f", 0.125, 0.4371, 0.125], ["Ge", "8a", 0.125, 0.125, 0.125], ["O", "32h", 0.0371, 0.2629, 0.447]], "relaxed_in": "r²SCAN", "starting_structure": "a calculated one from the Alexandria database"}, "values": {"electron_mass_mₑ": 0.44, "electron_masses_by_direction_mₑ": {"along b": 0.41, "along a": 0.44, "along c": 0.49}, "electron_density_of_states_mass_mₑ": 0.44, "effective_density_of_conduction_states_at_300_K_per_cm3": 7.2e+18, "conduction_bottom_at": "Γ", "distance_to_the_next_conduction_band_eV": 1.41, "hole_mass_mₑ": 2.3, "hole_masses_by_direction_mₑ": {"along a": 1.9, "along c": 2.2, "along b": 3.0}, "hole_density_of_states_mass_mₑ": 3.3, "effective_density_of_valence_states_at_300_K_per_cm3": 1.5e+20, "valence_top_at": "near k = (0, 0.52, 0)", "distance_to_the_next_valence_band_eV": 0.12}, "ground_state": {"method": "r²SCAN", "program": "dft", "energy_above_hull_meV_per_atom": 26, "magnetic_order": "none"}, "notes_on_the_results": {"notes": ["The remaining notes are on the crystal's structure and ground state.", "The crystal lies 26 meV per atom above another structure of this formula, a measured one (COD 2104154) in space group Pnma."]}, "run_times": {"this_property": ["r²SCAN single point with band energies, 3 runs (14 atoms, 48 k-points): from 7 s (bands at 1 k-point) to 14 s (bands at 57 k-points) on 4 vCPUs (AMD EPYC), summing to 31 s.", "r²SCAN single point with band energies, 4 runs (14 atoms, 48 k-points): from 13 s (bands at 261 k-points) to 58 s (bands at 320 k-points) on 16 vCPUs, summing to 1.7 min.", "BoltzTraP2, band interpolation and Boltzmann transport (14 atoms, 5 bands, 594 irreducible k-points): 21 s on 4 vCPUs (Intel Xeon).", "Together these used 30 vCPU-minutes."]}}